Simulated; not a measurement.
{"formula": "HfRhSb", "space_group": "F-43m", "property": "phonon spectrum", "method": {"name": "harmonic phonons by finite displacements in r²SCAN", "program": "The DFT code for the forces and phonopy 4.13 for the interpolation, with our own scripts for the force constants and sums", "known_error": "In our tests of r²SCAN on insulators without moments, the highest optical frequency at Γ, without any longitudinal shift, was typically 1.3% from the measured one (91 crystals) and the entropy at 298 K 1.2% (62), with nine in ten within about 6 and 4%, but one soft polar mode was 30% too low."}, "notes": ["The force constants are from frozen waves at 8 distinct wavevectors, on a superlattice that is at least 17 Å across.", "The LO–TO splitting is from Born charges and ε∞ found by perturbation theory with r²SCAN.", "The optical frequencies at Γ are without the shift of the longitudinal modes.", "The sums over the modes are given whether or not the crystal survives to each temperature, and leave out anharmonicity and thermal expansion.", "An instability between the calculated wavevectors could be missed, as could a weak one to a uniform strain.", "The Debye temperature is that of a Debye spectrum with the same mean frequency, and can lie far from the usual one, which rests on the sound waves.", "The dispersion's lines are in the reciprocal axes of the conventional cell, and run from Γ up to the wave that doubles the primitive cell. A point with * is interpolated, which is least sure for the lowest branches, and can make a real mode imaginary. At ζ = 0 the longitudinal modes have their shift for that direction.", "The values leave out spin–orbit coupling.", "The remaining notes are on the crystal's structure and ground state.", "The gap in r²SCAN is typically 20 to 30% too narrow, by our tests."], "caution": "The crystal's structure or ground state is in some doubt; see the notes after the results.", "values": {"has_imaginary_modes": false, "highest_frequency_cm-1": 236, "optical_frequencies_at_gamma_cm-1": [161, 161, 161, 202, 202, 202], "highest_longitudinal_frequency_at_gamma_cm-1": 236, "frequencies_at_zone_boundary_cm-1": {"L": [93, 93, 140, 140, 150, 165, 200, 200, 202], "X": [104, 108, 108, 137, 137, 195, 200, 200, 205]}, "dispersion_cm-1": {"(ζ, 0, 0)": {"ζ = 0": [0, 0, 0, 161, 161, 163, 202, 202, 236], "ζ = 1/4*": [34, 34, 62, 157, 161, 161, 201, 201, 236], "ζ = 1/2": [66, 66, 112, 145, 158, 158, 199, 199, 232], "ζ = 3/4*": [93, 93, 112, 148, 148, 169, 199, 199, 221], "ζ = 1": [104, 108, 108, 137, 137, 195, 200, 200, 205]}, "(ζ, ζ, 0)": {"ζ = 0": [0, 0, 0, 161, 161, 163, 202, 202, 236], "ζ = 1/4*": [46, 48, 86, 155, 155, 164, 200, 202, 231], "ζ = 1/2": [90, 90, 133, 138, 151, 165, 195, 201, 215], "ζ = 3/4*": [105, 117, 118, 124, 151, 178, 196, 200, 209], "ζ = 1": [104, 108, 108, 137, 137, 195, 200, 200, 205]}, "(ζ, ζ, ζ)": {"ζ = 0": [0, 0, 0, 161, 161, 163, 202, 202, 236], "ζ = 1/8*": [28, 28, 55, 159, 159, 163, 201, 201, 234], "ζ = 1/4": [57, 57, 104, 155, 155, 160, 201, 201, 226], "ζ = 3/8*": [81, 81, 140, 146, 146, 159, 200, 200, 213], "ζ = 1/2": [93, 93, 140, 140, 150, 165, 200, 200, 202]}}, "density_of_states": {"bin_width_cm-1": 20, "percent_of_modes": [0, 1, 2, 4, 8, 13, 11, 18, 10, 14, 17, 3]}, "mean_frequency_cm-1": 152, "mean_frequency_by_element_cm-1": {"Hf": 129, "Rh": 173, "Sb": 155}, "debye_temperature_of_the_mean_frequency_K": 292, "widest_gap_cm-1": 0, "zero_point_energy_meV_per_atom": 28.3, "vibrational_free_energy_meV_per_atom": {"50 K": 28, "100 K": 24, "200 K": 5, "298 K": -26, "600 K": -164, "1000 K": -406}, "vibrational_entropy_J_per_K_mol_atoms": {"50 K": 3.0, "100 K": 11.5, "200 K": 25.4, "298 K": 34.6, "600 K": 51.6, "1000 K": 64.3}, "isochoric_heat_capacity_J_per_K_mol_atoms": {"50 K": 7.3, "100 K": 16.9, "200 K": 22.4, "298 K": 23.8, "600 K": 24.6, "1000 K": 24.8}, "isochoric_specific_heat_at_298_K_J_per_g_K": 0.177, "mean_on_site_force_constant_N_per_m": {"Hf": 192, "Rh": 193, "Sb": 185}, "rms_displacement_along_one_axis_at_298_K_Å": {"Hf": 0.061, "Rh": 0.063, "Sb": 0.063}, "rms_displacement_along_one_axis_at_0_K_Å": {"Hf": 0.029, "Rh": 0.033, "Sb": 0.032}}, "structure": {"cell": {"a": 6.265}, "sites": [["Hf", "4a", 0, 0, 0], ["Rh", "4c", 0.25, 0.25, 0.25], ["Sb", "4b", 0.5, 0.5, 0.5]], "relaxed_in": "r²SCAN", "starting_structure": "a calculated one from the Open Quantum Materials Database"}, "ground_state": {"method": "r²SCAN", "program": "dft", "energy_above_hull_meV_per_atom": 0, "magnetic_order": "none"}, "notes_on_the_results": {"notes": ["The zone's boundary is listed only where a wave doubles the cell. The softest mode there has 47% of its kinetic energy on Hf, 32% on Rh and 21% on Sb, and moves the atoms mostly across the wavevector.", "The spectrum has no gap wider than 6 cm⁻¹.", "The remaining notes are on the crystal's structure and ground state.", "Learned potentials relaxed some other structures of this formula and put them higher, and DFT didn't calculate them, so one may still be lower."]}, "run_times": {"this_property": ["r²SCAN single point, 8 runs: from 7 s (3 atoms, 8×8×8 k-mesh) to 35 s (6 atoms, 256 k-points) on 4 vCPUs (AMD EPYC), summing to 3.5 min.", "r²SCAN single point, 16 runs (12 atoms, 128 k-points): 17 to 27 s each on 16 vCPUs (AMD EPYC), summing to 5.5 min.", "r²SCAN DFPT permittivity and Born charges with their ground state (3 atoms, 6×6×6 k-mesh, further k-points of its own for the field's response): 14 s on 4 vCPUs (AMD EPYC).", "phonopy, phonon spectrum and thermal properties from given force constants (3 atoms): 2 s on 4 vCPUs (AMD EPYC).", "phonopy, phonon density of states from given force constants (3 atoms): 2 s on 4 vCPUs (AMD EPYC).", "phonopy, phonon dispersion from given force constants (3 atoms): 1 s on 4 vCPUs (AMD EPYC).", "Together these used 1.7 vCPU-hours."]}}